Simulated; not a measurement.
{"formula": "InGeWO6", "space_group": "P4_2nm", "property": "phonon spectrum", "method": {"name": "harmonic phonons by finite displacements in r²SCAN+U", "program": "The DFT code for the forces and phonopy 4.13 for the interpolation, with our own scripts for the force constants and sums", "known_error": "In our tests of r²SCAN on magnetic insulators, mostly with a U, the highest optical frequency at Γ, without any longitudinal shift, was typically 1% from the measured one and at worst 35% (17 crystals), and the entropy, which lacks the spins' part, up to 22% too low (4)."}, "notes": ["The force constants are from frozen waves at 6 distinct wavevectors, on a superlattice that is at least 9 Å across.", "The LO–TO splitting is from Born charges and ε∞ found by perturbation theory with PBEsol+U, on the crystal as relaxed in PBEsol+U, with a U of 6.2 eV on W, so the longitudinal modes and the highest frequency are less sure than the rest.", "On a superlattice under 10 Å across the displacements may be off by 5% or more, since it has few of the long waves on which they rest.", "The sums over the modes are given whether or not the crystal survives to each temperature, and leave out anharmonicity, thermal expansion and the spins' part.", "An instability between the calculated wavevectors could be missed, as could a weak one to a uniform strain.", "The Debye temperature is that of a Debye spectrum with the same mean frequency, and can lie far from the usual one, which rests on the sound waves.", "The dispersion's lines are in the reciprocal axes of the conventional cell, and run from Γ up to the wave that doubles the primitive cell. A point with * is interpolated, which is least sure for the lowest branches, and can make a real mode imaginary. At ζ = 0 the longitudinal modes have their shift for that direction. On a superlattice under 10 Å across, a low mode with * can be off by half or more, as one was in our test of HfVGe.", "The values leave out spin–orbit coupling.", "The remaining notes are on the crystal's structure and ground state.", "The gap in r²SCAN+U may be too narrow, but a U on Mo or W can also open a gap in a crystal that is really a metal.", "The magnetic orders were compared without spin–orbit coupling, which is strong on W, and can change which is lowest.", "r²SCAN+U can choose the wrong magnetic order, or give one to a crystal that really has none.", "A U can give moments to a compound with one d electron that really has none, as it does the metal SrVO₃, and VO₂, whose ions really pair."], "values": {"has_imaginary_modes": false, "highest_frequency_cm-1": 836, "optical_frequencies_at_gamma_cm-1": [94, 94, 118, 118, 131, 144, 183, 183, 212, 218, 228, 228, 236, 249, 249, 261, 274, 285, 285, 299, 318, 318, 321, 321, 336, 397, 424, 443, 452, 452, 487, 487, 504, 504, 512, 522, 522, 522, 553, 564, 610, 610, 614, 630, 649, 652, 652, 742, 752, 809, 833], "frequencies_at_zone_boundary_cm-1": {"Z": [58, 58, 63, 63, 128, 128, 131, 131, 171, 171, 185, 185, 187, 187, 204, 204, 270, 270, 284, 284, 303, 303, 306, 306, 318, 318, 323, 323, 435, 435, 444, 444, 487, 487, 503, 503, 515, 515, 525, 525, 558, 558, 609, 609, 617, 617, 652, 652, 663, 663, 753, 753, 824, 824], "M": [74, 74, 91, 91, 114, 114, 130, 130, 184, 184, 220, 220, 234, 234, 247, 247, 251, 251, 272, 272, 304, 304, 320, 320, 332, 332, 335, 335, 402, 402, 428, 428, 464, 464, 481, 481, 488, 488, 524, 524, 525, 525, 534, 534, 604, 604, 658, 658, 705, 705, 778, 778, 819, 819], "A": [74, 74, 90, 90, 128, 128, 149, 168, 178, 197, 198, 198, 225, 225, 235, 235, 246, 255, 255, 257, 313, 317, 320, 322, 333, 337, 354, 354, 399, 399, 420, 433, 463, 463, 478, 478, 480, 487, 509, 515, 515, 545, 545, 551, 603, 603, 658, 658, 702, 705, 777, 781, 812, 824], "X": [104, 104, 127, 127, 139, 139, 147, 147, 170, 170, 179, 179, 216, 216, 236, 236, 265, 265, 278, 278, 297, 297, 302, 302, 319, 319, 357, 357, 392, 392, 418, 418, 460, 460, 480, 480, 507, 507, 515, 515, 544, 544, 588, 588, 614, 614, 680, 680, 724, 724, 749, 749, 823, 823], "R": [114, 114, 123, 123, 144, 144, 151, 151, 164, 164, 195, 195, 208, 208, 232, 232, 249, 249, 285, 285, 287, 287, 298, 298, 330, 330, 365, 365, 384, 384, 431, 431, 450, 450, 480, 480, 494, 494, 524, 524, 542, 542, 590, 590, 618, 618, 680, 680, 720, 720, 754, 754, 820, 820]}, "dispersion_cm-1": {"(ζ, 0, 0)": {"ζ = 0": [0, 0, 0, 94, 96, 118, 118, 131, 144, 183, 194, 212, 218, 228, 236, 247, 249, 261, 274, 278, 285, 292, 299, 318, 321, 321, 336, 395, 397, 424, 443, 452, 452, 487, 492, 503, 504, 512, 522, 522, 553, 557, 564, 610, 615, 630, 649, 649, 652, 742, 752, 761, 809, 833], "ζ = 1/4*": [62, 86, 104, 106, 112, 124, 128, 129, 169, 177, 184, 203, 204, 223, 240, 253, 261, 266, 267, 280, 292, 297, 307, 315, 316, 321, 324, 384, 396, 419, 424, 438, 460, 472, 479, 491, 497, 505, 522, 529, 541, 551, 588, 599, 606, 610, 654, 679, 693, 739, 739, 767, 813, 831], "ζ = 1/2": [104, 104, 127, 127, 139, 139, 147, 147, 170, 170, 179, 179, 216, 216, 236, 236, 265, 265, 278, 278, 297, 297, 302, 302, 319, 319, 357, 357, 392, 392, 418, 418, 460, 460, 480, 480, 507, 507, 515, 515, 544, 544, 588, 588, 614, 614, 680, 680, 724, 724, 749, 749, 823, 823]}, "(ζ, ζ, 0)": {"ζ = 0": [0, 0, 0, 94, 96, 118, 118, 131, 144, 183, 194, 212, 218, 228, 236, 247, 249, 261, 274, 278, 285, 292, 299, 318, 321, 321, 336, 395, 397, 424, 443, 452, 452, 487, 492, 503, 504, 512, 522, 522, 553, 557, 564, 610, 615, 630, 649, 649, 652, 742, 752, 761, 809, 833], "ζ = 1/4*": [65, 82, 92, 120, 123, 127, 137, 149, 173, 183, 188, 206, 211, 217, 237, 242, 257, 271, 276, 279, 291, 300, 306, 311, 321, 327, 328, 380, 386, 408, 424, 436, 460, 463, 474, 493, 501, 509, 517, 522, 535, 548, 570, 595, 598, 606, 654, 675, 699, 715, 751, 785, 810, 836], "ζ = 1/2": [74, 74, 91, 91, 114, 114, 130, 130, 184, 184, 220, 220, 234, 234, 247, 247, 251, 251, 272, 272, 304, 304, 320, 320, 332, 332, 335, 335, 402, 402, 428, 428, 464, 464, 481, 481, 488, 488, 524, 524, 525, 525, 534, 534, 604, 604, 658, 658, 705, 705, 778, 778, 819, 819]}, "(0, 0, ζ)": {"ζ = 0": [0, 0, 0, 94, 94, 118, 118, 131, 144, 183, 183, 212, 218, 228, 228, 237, 249, 249, 261, 274, 285, 285, 299, 318, 318, 321, 321, 336, 424, 443, 452, 452, 487, 487, 503, 503, 512, 517, 522, 522, 551, 564, 610, 610, 610, 630, 649, 652, 652, 661, 742, 766, 810, 833], "ζ = 1/4*": [32, 32, 67, 82, 82, 125, 125, 144, 151, 184, 184, 192, 196, 214, 214, 220, 262, 262, 278, 285, 285, 289, 304, 318, 318, 322, 322, 327, 427, 441, 448, 448, 487, 487, 503, 503, 513, 516, 524, 524, 553, 562, 610, 610, 612, 624, 652, 652, 657, 663, 745, 762, 815, 831], "ζ = 1/2": [58, 58, 63, 63, 128, 128, 131, 131, 171, 171, 185, 185, 187, 187, 204, 204, 270, 270, 284, 284, 303, 303, 306, 306, 318, 318, 323, 323, 435, 435, 444, 444, 487, 487, 503, 503, 515, 515, 525, 525, 558, 558, 609, 609, 617, 617, 652, 652, 663, 663, 753, 753, 824, 824]}}, "density_of_states": {"bin_width_cm-1": 50, "percent_of_modes": [0, 4, 10, 9, 8, 10, 10, 4, 6, 9, 10, 4, 4, 4, 4, 3, 4]}, "mean_frequency_cm-1": 392, "mean_frequency_by_element_cm-1": {"In": 185, "Ge": 266, "W": 189, "O": 481}, "debye_temperature_of_the_mean_frequency_K": 752, "widest_gap_cm-1": 22, "branch_groups": [{"branches": 46, "range_cm-1": [0, 630], "kinetic_energy_percent": {"O": 61, "In": 13, "Ge": 13, "W": 13}}, {"branches": 6, "range_cm-1": [646, 785], "kinetic_energy_percent": {"O": 96}}, {"branches": 2, "range_cm-1": [807, 836], "kinetic_energy_percent": {"O": 98}}], "zero_point_energy_meV_per_atom": 72.9, "vibrational_free_energy_meV_per_atom": {"50 K": 73, "100 K": 72, "200 K": 64, "298 K": 50, "600 K": -28, "1000 K": -187}, "vibrational_entropy_J_per_K_mol_atoms": {"50 K": 0.8, "100 K": 3.7, "200 K": 10.7, "298 K": 17.2, "600 K": 31.8, "1000 K": 43.8}, "isochoric_heat_capacity_J_per_K_mol_atoms": {"50 K": 2.1, "100 K": 6.6, "200 K": 14.0, "298 K": 18.3, "600 K": 22.8, "1000 K": 24.1}, "isochoric_specific_heat_at_298_K_J_per_g_K": 0.352, "mean_on_site_force_constant_N_per_m": {"In": 301, "Ge": 358, "W": 543, "O": 250}, "rms_displacement_along_one_axis_at_298_K_Å": {"In": 0.06, "Ge": 0.055, "W": 0.05, "O": 0.069}, "rms_displacement_along_one_axis_at_0_K_Å": {"In": 0.031, "Ge": 0.033, "W": 0.025, "O": 0.052}, "rms_displacement_by_axis_at_298_K_Å": {"In": {"c": 0.054, "perpendicular to c": 0.063}, "Ge": {"c": 0.052, "perpendicular to c": 0.057}, "W": {"c": 0.046, "perpendicular to c": 0.052}, "O": {"c": 0.063, "perpendicular to c": 0.072}}}, "structure": {"cell": {"a": 4.609, "c": 9.372}, "sites": [["In", "2a", 0, 0, 0], ["Ge", "2a", 0, 0, 0.3343], ["W", "2a", 0, 0, 0.6657], ["O", "4c", 0.1799, 0.1799, 0.4962], ["O", "4c", 0.2047, 0.2047, 0.1841], ["O", "4c", 0.2117, 0.2117, 0.825]], "relaxed_in": "r²SCAN+U (U = 3 eV on W)", "starting_structure": "a calculated one from the Alexandria database"}, "ground_state": {"method": "r²SCAN+U", "program": "dft", "energy_above_hull_meV_per_atom": 35, "magnetic_order": "antiferromagnetic"}, "notes_on_the_results": {"notes": ["The optical frequencies at Γ are without the shift of the longitudinal modes, which takes none above the highest.", "The zone's boundary is listed only where a wave doubles the cell. The softest mode there has 38% of its kinetic energy on W, 34% on In, 14% on O and 14% on Ge, and moves the atoms mostly perpendicular to c. In moves furthest.", "The forces are those of its calculated antiferromagnetic order at 0 K."]}, "run_times": {"this_property": ["r²SCAN+U single point (18 atoms, 128 k-points, spin-polarised): 54 s on 4 vCPUs (AMD EPYC).", "r²SCAN+U single point, 73 runs (spin-polarised): from 17 s (18 atoms, 128 k-points) to 78 s (36 atoms, 64 k-points) on 16 vCPUs, summing to 59 min.", "PBEsol+U single point, 5 runs (18 atoms, spin-polarised): from 12 s (32 k-points, light settings) to 34 s (192 k-points) on 4 vCPUs (AMD EPYC), summing to 1.7 min.", "PBEsol+U search for the lowest filling of the orbitals, 2 runs (18 atoms, 16 k-points, spin-polarised, light settings): 10 to 39 s each on 4 vCPUs (AMD EPYC).", "PBEsol+U relaxation (18 atoms, 75 k-points, spin-polarised, 6 steps): 16 s on 16 vCPUs (AMD EPYC).", "PBEsol+U single point with band energies, 3 runs (18 atoms, 192 k-points, spin-polarised): from 19 s to 26 s (both of those: bands at 53 k-points) on 16 vCPUs (AMD EPYC), summing to 70 s.", "PBEsol+U DFPT permittivity and Born charges with their ground state (18 atoms, 64 k-points, further k-points of its own for the field's response, spin-polarised): 33 s on 16 vCPUs (AMD EPYC).", "phonopy, phonon spectrum and thermal properties from given force constants (18 atoms): 3 s on 4 vCPUs (AMD EPYC).", "phonopy, phonon density of states from given force constants (18 atoms): 2 s on 4 vCPUs (AMD EPYC).", "phonopy, phonon dispersion from given force constants (18 atoms): 1 s on 4 vCPUs (AMD EPYC).", "Together these used 17 vCPU-hours."]}}